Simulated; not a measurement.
{"material": "amorphous Cu₆₄La₂₃Mg₁₃", "nominal_atomic_percent": {"Cu": 64.0, "La": 23.0, "Mg": 13.0}, "how_its_cells_were_made": "The learned potential PET-MAD-S 1.6 cooled 6 melts of about 100 atoms (starting temperature 1700 to 1900 K) at 19 to 21 K/ps, with its pressure corrected to DFT's, to 45% of their starting temperature, and then to 300 K in a few ps. VASP, in r²SCAN at one k-point, without spin, then relaxed each glass's atoms and volume at 0 K. So fast a quench leaves more disorder than a real glass has, and the composition may really crystallise or unmix.", "cell": "Number 2 of 6. One cell's values scatter about the glass's.", "atoms_in_the_cell": {"Cu": 65, "La": 23, "Mg": 13}, "structure": {"method": "A learned potential's quench, relaxed in r²SCAN by VASP.", "cubic_cell_side_angstrom": 12.378, "positions_angstrom": {"Cu": [[0.57, 8.15, 0.13], [4.05, 1.94, 5.64], [10.76, 8.09, 8.66], [11.48, 4.71, 11.42], [12.31, 6.9, 10.34], [1.9, 0.91, 4.91], [6.15, 11.06, 10.59], [11.56, 7.85, 6.26], [4.42, 5.14, 4.4], [6.9, 8.08, 6.63], [4.85, 5.67, 10.09], [1.72, 5.18, 3.65], [2.9, 7.99, 7.72], [2.68, 5.84, 8.9], [8.93, 4.94, 12.06], [2.66, 2.25, 11.99], [3.77, 5.75, 2.01], [7.81, 6.71, 1.07], [7.71, 2.63, 7.94], [4.59, 7.36, 6.0], [8.0, 11.65, 3.65], [3.56, 3.54, 9.99], [5.13, 11.22, 0.4], [6.44, 1.24, 2.94], [1.35, 11.85, 6.92], [10.85, 10.47, 0.52], [2.94, 12.2, 0.19], [0.48, 4.8, 9.05], [11.81, 2.83, 8.14], [1.08, 10.56, 12.03], [3.66, 10.68, 10.74], [0.39, 7.23, 4.3], [0.44, 2.8, 3.61], [4.48, 3.83, 12.32], [6.36, 10.01, 4.86], [8.3, 8.04, 8.83], [8.84, 0.27, 7.79], [2.08, 3.48, 5.36], [9.77, 0.28, 5.49], [7.05, 10.54, 7.91], [8.93, 5.29, 2.73], [11.46, 11.76, 10.91], [4.91, 9.83, 6.7], [7.39, 6.61, 10.82], [11.93, 9.38, 10.54], [5.78, 3.08, 4.44], [7.01, 0.54, 9.31], [10.35, 11.45, 2.87], [2.95, 10.35, 8.22], [3.73, 12.07, 6.5], [5.17, 1.81, 8.15], [4.92, 11.67, 8.58], [12.1, 1.7, 5.78], [10.73, 0.61, 0.61], [9.85, 2.37, 6.79], [0.64, 7.0, 8.02], [9.19, 7.07, 6.77], [9.67, 2.97, 0.64], [3.16, 7.16, 3.89], [6.32, 10.3, 2.43], [0.78, 2.91, 10.48], [1.54, 7.08, 2.11], [4.94, 1.37, 0.78], [0.81, 0.79, 11.67], [7.0, 6.01, 8.38]], "La": [[6.23, 7.44, 3.52], [9.12, 10.53, 9.93], [3.28, 9.11, 1.23], [7.84, 4.74, 5.63], [0.78, 12.31, 2.12], [9.73, 2.03, 3.32], [9.85, 5.24, 8.97], [7.87, 12.34, 0.61], [9.27, 9.91, 6.04], [11.66, 4.73, 5.81], [2.1, 5.44, 11.81], [6.63, 0.49, 5.96], [10.21, 2.0, 10.4], [5.37, 8.43, 9.27], [3.21, 2.89, 2.65], [4.17, 11.92, 3.31], [6.71, 3.52, 10.42], [4.8, 4.55, 7.24], [10.01, 7.66, 11.91], [2.21, 2.12, 7.95], [11.61, 5.43, 1.98], [6.74, 3.84, 1.78], [2.28, 9.48, 5.27]], "Mg": [[11.42, 0.12, 7.88], [2.19, 6.07, 6.11], [5.35, 6.44, 0.1], [9.89, 7.21, 4.2], [11.96, 9.1, 2.61], [8.87, 9.37, 2.25], [4.48, 0.92, 10.6], [0.04, 2.74, 0.72], [1.45, 11.72, 9.71], [6.78, 9.06, 0.04], [12.04, 11.48, 4.99], [0.25, 9.67, 7.91], [2.07, 8.55, 10.18]]}}, "density": {"method": "The volume that VASP's r²SCAN gave after the learned potential's quench.", "known_error": "Against 31 measured amorphous metals it was 3% high on average, and its root-mean-square error in a change was 9%.", "g_per_cm3": 6.69}, "resistivity": {"method": "Calculated by the Kubo–Greenwood formula, in r²SCAN without spin, by our plane-wave PAW DFT code, at 500 eV on a shifted 3×3×3 mesh. The formula's delta function is broadened to a half-width of 0.1 eV at 1/e of its height. The conductivity is averaged over the axes. The structure is VASP's relaxed one, with no thermal motion, so the temperature enters only by the Fermi function. Spin–orbit coupling, localisation beyond the cell, and a real sample's impurities, voids and surfaces are left out.", "known_error": "It narrowly missed our bar on 93 measured amorphous metals with under 40% of Mn, Fe and Co. It was about 10% low on average, and the root-mean-square error of the logarithm was 26% (32% among films), against 53% for one constant. By a split made afterwards, the 71 that are based on transition metals give 21% against 28%, with 83% of clearly different pairs in the right order, where our bar is 85%. All ten that measure over 300 µΩ cm came out at 0.4 to 0.7 of that. Only one of the 93 held nitrogen, and none was a boride or phosphide of an early transition metal.", "at_300_k_microohm_cm": 130.0, "at_other_broadenings_microohm_cm": {"0.05 eV": 131.0, "0.2 eV": 133.0, "0.4 eV": 135.0}, "notes_on_the_results": {"cautions": ["Among the checked alloys that were calculated at 100 to 200 µΩ cm, one constant did as well as this method (22%), so a small difference from another such alloy may not be real."]}}, "density_of_states": {"method": "Our sums over the same levels, in r²SCAN without spin, by our plane-wave PAW DFT code, each broadened by exp(−x²/s²) with s = 0.15 eV, and counting both spins.", "known_error": "It wasn't checked against measurements. A measured Sommerfeld coefficient is larger than the bare one, by the electrons' coupling to vibrations and spins.", "at_the_fermi_level_per_ev_and_atom": 0.55}, "run_times": ["r²SCAN ground state and Kubo–Greenwood sums in our DFT code (101 atoms): 492 s on 16 vCPUs (AMD EPYC)."]}